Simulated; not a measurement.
{"defect": "a dangling bond on Si, backed by two C and one N", "passivant": "O", "place": "0.7 Å into the 4H-SiC from interface 2, 4H-SiC(11-20) under nitrided SiO₂", "stack": "nitrided SiO₂ on 4H-SiC(11-20)", "series": ["one dangling bond's passivants (at H164, a dangling bond on Si, backed by two C and one N) in a stack of nitrided SiO₂ on 4H-SiC(11-20), by the passivant"], "model": "The clean cell has 251 atoms and is 10.7 × 10.1 Å in the plane. It repeats 15 Å of 4H-SiC and 12 Å of amorphous SiO₂, with no vacuum. In the plane the 4H-SiC has r²SCAN's lattice constant (a = 3.078 Å). The film is one small, fully bonded network of about 2.3 g/cm³, which stands in for the glass. Each face has seven Si–O and one C–Si bonds to the film, with six threefold N atoms in place of C. The cell is one of 48 networks that were annealed by switching bonds under a model of springs, with four H atoms on chosen sorts of site. The learned potential PET-MAD relaxed the lowest, and r²SCAN chose among eight for a low energy, a clean gap, a small field in the channel and a usual density. The cell was aged until 47 anneals and pushes with PET-MAD proposed nothing that r²SCAN put 0.01 eV lower. r²SCAN then relaxed its atoms and its period. A real interface has many local structures, and this is only one.", "method": "Plane-wave PAW DFT in our DFT code, with waves that fade out about a cutoff of 510 eV and end at 561, the one k-point (¼, ¼, ¼) and 0.01 eV of Gaussian smearing. The meta-GGA r²SCAN and the screened hybrid HSE06 each relaxed all the atoms, at a fixed lattice. The learned potential PET-MAD, which knows no charge, relaxed 12 starts of the bare defect and 40 with the passivant, and proposed their forms. Rough neutral single points, and then the relaxed states' orbitals, suggested which charges could be stable with the Fermi level between about -1.6 and 4.7 eV on HSE06's scale below. No charge past ±4 was tried, nor past ±2 in a cell that differs from the clean one only by an O atom or an added H. r²SCAN relaxed the likeliest forms, and any that were built by rule, with the charge +1, 0 or −1 when bare and +2, +1, 0 or −1 with the passivant. In each charge that the passivated one held, it also relaxed any new form among the lowest two that another learned potential found from those forms and 32 or more distortions. For the passivated defect that search had two rounds, whose starts and forms are counted together, repeats included. The second had more and other distortions, and handed up to twice as many forms to r²SCAN. HSE06 relaxed the lowest of them, and further starts. Each charge's lowest state was then solved again with a free spin and a search for lower electronic states. A charge counts only if it stays at the defect, and its periodic images are removed by this study's own solution of Komsa and Pasquarello's model for layered dielectrics. The single points are only of the charges that HSE06 holds. So small a cell can't show a shallow level. A layer's band edges are calculated apart, in the same functional on a k-mesh, and lined up by the potential at its inner atoms. They are the bulk material's, and lack a thin layer's confinement, though a monolayer's are those of the lone sheet. A crystal's have r²SCAN's shift from spin–orbit coupling, which nothing else has, and a glass's lie in the tails of its bands. No energy has vibrations or temperature.", "known_errors": "Against 10 measured activation energies of H₂'s reaction with dangling bonds and of the H's loss, with zero-point terms, HSE06 was 0.35 eV off on average (16% of their size). That missed our marks, but beat predicting no change between like cases. The others' mean misses were: HISS 0.36 eV (17%), r²SCAN 0.39 eV (18%). At the Si and Ge of a channel, its barriers counted from H₂ in the gas were on average 0.33 eV too low (21%), and its energies to free an H atom 0.48 eV too high (18%). Some of the measured barriers count from H₂ dissolved in the oxide, which could move that first error by 0.1 eV (6%) either way. Those are all in Si, SiGe, SiC or SiO₂, and no other material's, passivant's or step's energy was checked. r²SCAN's anharmonic X–H stretches were on average 2.6% from 12 measured ones, some of them on free surfaces. That failed our check, as it did no better between like cases than predicting no change. Against 10 measured levels of dangling bonds at Si and SiC under SiO₂, HSE06 was 0.58 eV off on average (28% of the gap). That failed our check, as it did no better between like cases than predicting no change. On Si its +1/0 levels were on average 0.31 eV too low (28%), and its 0/−1 levels 0.13 eV too high (12%). On SiC those of a C adatom over a second-layer C, which may not be the measured centre, were 2.01 eV too high (62%). On the hollow site, which was tried afterwards, its +1/0 level was 0.43 eV too low (13%), and its 0/−1 level 0.92 eV too high (28%). Against 46 measured levels of main-group defects in bulk crystals, placed in the middle of such stacks' channels, HSE06 gave a value for 43, and was 0.13 eV off on average (7% of the gap). That missed our marks, but beat predicting no change between like cases. Against 24 measured levels of transition metals placed likewise, HSE06 was 0.18 eV off on average (13% of the gap). That passed our check. Against 9 measured levels in insulators, which are less surely assigned, HSE06 gave a value for 7, and was 0.54 eV off on average (8% of the insulator's calculated gap), mostly too low. That missed our marks, but beat predicting no change between like cases. Against 36 measured valence offsets at insulators, HSE06 was 0.73 eV off on average (36% of their size), mostly too low. That missed our marks, but beat predicting no change between like cases. HSE06's isotropic hyperfine couplings were a median of 22% from 9 measured ones. That missed our marks, but beat predicting no change between like cases. A 4×4 k-mesh moved r²SCAN's formation energies of seven defects by up to 0.03 eV (about 1%) in a stack on Si that is 12 Å wide, and a Si vacancy's by 0.18 eV (about 5%) in one of 11 Å. The search for forms had one round unless the method says two, and it can miss a lower one, above all in a glass. After one round, a harder search put some charge over 0.1 eV lower in r²SCAN in 18 of 70 random defects, by 0.55 eV on average (19% of those formation energies) and up to 1.3. After two, a third round did so in 8 of 50 others, by 0.47 eV on average (23% of those formation energies) and up to 1.0. A state with fewer than two unpaired electrons had our DFT code's light search for lower electronic states, and its standard one lowered none of 180 such states. In 139 defects, VASP's r²SCAN levels on the same structures differed by 0.02 eV on average (0.8% of the first layer's HSE06 gap). In 73 cases drawn at random, a wider search from another seed found a passivated form over 0.1 eV lower in r²SCAN for 21, by up to 3.44 eV (74% of its binding energy). In 69 cases, VASP's r²SCAN binding energy on the same structures differed by 0.03 eV on average (0.5%).", "notes": ["The stack was built round an H atom at this site, so a larger passivant may have less room than one that was there as the insulator grew.", "In each charge the search preferred forms in which the passivant stays as a cap on that atom. One with other bonds can be lower.", "In HSE06 the passivant isn't only a cap, as it also bonds to other atoms: in charge +1, N2. Such a charge's energies aren't those of one bond.", "With the passivant: At a level outside the gap of 4H-SiC, one of the two charges would in time give its carrier to those bands. It stays at the defect here, since this thin cell's gap is wider or its own atoms hold it."], "conventions": "Edges, levels and orbitals count from each functional's own valence edge of 4H-SiC, where that layer comes nearest to the bare defect. A built-in field makes that edge vary with depth, which moves any energy that changes the charge. A binding energy is what it takes to remove the passivant, and a reaction energy is negative where passivation gives energy off. An energy at an edge or at mid-gap has the Fermi level there in 4H-SiC, and each defect in its lowest held charge. Atoms keep their numbers in the clean stack, added ones follow those, and z runs across the layers. Each near atom is at its periodic image nearest the defect, so a bond may cross the cell's edge. An IAO charge is an atom's charge in our DFT code's intrinsic atomic orbitals.", "band_edges_eV": {"HSE06": {"4H-SiC": {"valence": 0.0, "conduction": 3.13}, "amorphous SiO₂": {"valence": -2.6, "conduction": 4.88}}, "HISS": {"4H-SiC": {"valence": 0.0, "conduction": 3.67}, "amorphous SiO₂": {"valence": -2.97, "conduction": 5.57}}, "TASK": {"4H-SiC": {"valence": 0.0, "conduction": 2.96}, "amorphous SiO₂": {"valence": -2.42, "conduction": 6.07}}, "r²SCAN": {"4H-SiC": {"valence": 0.0, "conduction": 2.6}, "amorphous SiO₂": {"valence": -2.16, "conduction": 4.2}}, "G₀W₀ from HSE06, in the bulk crystal, on HSE06's scale, with no like correction to the defect's levels": {"known_error": "G₀W₀'s edges aren't shown to be better than the hybrids'. It has no vertex terms or vibrations, its gap of Si is 1.41 eV, or 26% over the 1.12 measured at room temperature, and a start from r²SCAN made seven crystals' gaps 6 to 15% narrower.", "4H-SiC": {"valence": -0.68, "conduction": 3.01}}}, "binding_energy_eV": {"against a free O atom": {"with both in charge +1": {"HSE06": 2.63, "HISS": 2.52, "r²SCAN": 2.84}, "with both in charge 0": {"HSE06": 4.68, "HISS": 4.69, "r²SCAN": 5.01}, "with both in charge −1": {"HSE06": 6.69, "HISS": 6.83, "r²SCAN": 7.05}, "at the valence edge": {"HSE06": 3.27, "HISS": 3.03, "r²SCAN": 4.08}, "at mid-gap": {"HSE06": 5.49, "HISS": 5.44, "r²SCAN": 5.98}, "at the conduction edge": {"HSE06": 6.69, "HISS": 6.83, "r²SCAN": 7.05}}}, "reaction_energy_at_mid-gap_eV": {"exchanging atoms with O₂ molecules": {"HSE06": -2.78, "HISS": -2.91, "r²SCAN": -3.15}, "from H₂O, giving off H₂": {"HSE06": -0.16, "HISS": -0.15, "r²SCAN": -0.67}}, "effect on the gap of 4H-SiC": {"bare, it has a deep level in the gap; with the passivant, it has a deep level in the gap": ["HSE06", "HISS", "TASK", "r²SCAN"]}, "lowest_held_charges_as_the_Fermi_level_rises_through_that_gap": {"bare": {"HSE06": ["+1", "0", "−1"], "HISS": ["+1", "0", "−1"], "TASK": ["+1", "0", "−1"], "r²SCAN": ["+1", "0", "−1"]}, "passivated": {"HSE06": ["0", "−1"], "HISS": ["0", "−1"], "TASK": ["0", "−1"], "r²SCAN": ["0", "−1"]}}, "charge_transition_levels_eV": {"bare": {"+1/0": {"HSE06": 1.41, "HISS": 1.66, "TASK": 1.07, "r²SCAN": 0.93}, "0/−1": {"HSE06": 2.77, "HISS": 3.23, "TASK": 2.63, "r²SCAN": 2.37}}, "passivated": {"+1/0": {"HSE06": -0.64, "HISS": -0.51, "TASK": -1.57, "r²SCAN": -1.24}, "0/−1": {"HSE06": 0.75, "HISS": 1.09, "TASK": 0.2, "r²SCAN": 0.33}}}, "agreement_of_the_functionals": {"spread_of_the_binding_energy_at_mid-gap": "0.54 eV, or 10% of HSE06's binding energy", "all_give_the_reaction_with_the_elements_one_sign": true}, "bare_at_mid-gap_in_HSE06": [{"charge": "0", "net_spin_moment_mu_B": 1, "atoms": [{"atom": "Si1", "bonds_angstrom": {"N2": 1.78, "C20": 1.91, "C8": 1.935}, "bond_angles_degrees": [106.2, 108.5, 115.8], "iao_charge": 0.86, "iao_charge_in_the_clean_stack": 1.02}], "largest_move_of_a_host_atom_angstrom": {"within 5 Å": 0.01, "beyond": 0.01}, "hirshfeld_spins": {"Si1": 0.6}, "hyperfine_couplings_MHz": [{"atom": "Si1", "isotope": "Si-29", "isotropic": -722.8, "principal_values": [-861.8, -653.7, -652.9]}, {"atom": "C20", "isotope": "C-13", "isotropic": 35.4, "principal_values": [29.4, 29.8, 47.1]}, {"atom": "C8", "isotope": "C-13", "isotropic": 34.1, "principal_values": [28.0, 28.3, 46.1]}, {"atom": "Si21", "isotope": "Si-29", "isotropic": -26.0, "principal_values": [-31.3, -23.6, -23.0]}], "localised_orbitals": [{"eV": 0.82, "spin": "up", "filling": 1.0, "share_on_the_near_atoms": 0.86, "largest_shares": {"Si1": 0.5, "C20": 0.09, "C8": 0.08}}, {"eV": 3.35, "spin": "down", "filling": 0.0, "share_on_the_near_atoms": 0.79, "largest_shares": {"Si1": 0.46}}], "included_correction_for_periodic_images_eV": 0.0}], "passivated_in_HSE06": [{"charge": "+1", "net_spin_moment_mu_B": 0, "atoms": [{"atom": "O252", "bonds_angstrom": {"N2": 1.495, "Si1": 1.657}, "bond_angles_degrees": [72.9], "iao_charge": -0.5}, {"atom": "Si1", "bonds_angstrom": {"O252": 1.657, "C20": 1.837, "C8": 1.843, "N2": 1.876}, "bond_angles_degrees": [49.6, 103.0, 105.0, 116.5, 124.7, 138.4], "iao_charge": 1.38, "iao_charge_in_the_clean_stack": 1.02}], "new_bonds_angstrom": {"Si1–O252": 1.66, "N2–O252": 1.49}, "largest_move_of_a_host_atom_angstrom": {"within 5 Å": 0.21, "beyond": 0.04}, "localised_orbitals": [{"eV": 2.9, "spin": "both", "filling": 0.0, "share_on_the_near_atoms": 0.66, "largest_shares": {"Si1": 0.25, "Si33": 0.06, "Si21": 0.05, "C20": 0.05}}], "included_correction_for_periodic_images_eV": 0.06}, {"charge": "0", "net_spin_moment_mu_B": 1, "atoms": [{"atom": "O252", "bonds_angstrom": {"Si1": 1.637}, "iao_charge": -0.52}, {"atom": "Si1", "bonds_angstrom": {"O252": 1.637, "N2": 1.76, "C20": 1.901, "C8": 1.914}, "bond_angles_degrees": [100.1, 107.4, 109.1, 109.7, 112.8, 116.3], "iao_charge": 1.34, "iao_charge_in_the_clean_stack": 1.02}], "new_bonds_angstrom": {"Si1–O252": 1.64}, "largest_move_of_a_host_atom_angstrom": {"within 5 Å": 0.09, "beyond": 0.03}, "hirshfeld_spins": {"O252": 0.79}, "hyperfine_couplings_MHz": [{"atom": "O252", "isotope": "O-17", "isotropic": -34.9, "principal_values": [-288.7, 90.9, 93.1]}, {"atom": "Si1", "isotope": "Si-29", "isotropic": 47.9, "principal_values": [44.4, 47.0, 52.4]}, {"atom": "C20", "isotope": "C-13", "isotropic": 29.1, "principal_values": [19.0, 19.2, 48.9]}, {"atom": "Si33", "isotope": "Si-29", "isotropic": -8.4, "principal_values": [-14.5, -5.5, -5.1]}], "localised_orbitals": [{"eV": 1.05, "spin": "down", "filling": 0.0, "share_on_the_near_atoms": 0.95, "largest_shares": {"O252": 0.73}}], "included_correction_for_periodic_images_eV": 0.0}, {"charge": "−1", "net_spin_moment_mu_B": 0, "atoms": [{"atom": "O252", "bonds_angstrom": {"Si1": 1.537}, "iao_charge": -1.01}, {"atom": "Si1", "bonds_angstrom": {"O252": 1.537, "N2": 1.817, "C20": 1.952, "C8": 1.977}, "bond_angles_degrees": [102.7, 104.5, 111.2, 111.3, 111.4, 114.9], "iao_charge": 1.34, "iao_charge_in_the_clean_stack": 1.02}], "new_bonds_angstrom": {"Si1–O252": 1.54}, "largest_move_of_a_host_atom_angstrom": {"within 5 Å": 0.13, "beyond": 0.06}, "localised_orbitals": [{"eV": 0.4, "spin": "both", "filling": 1.0, "share_on_the_near_atoms": 0.92, "largest_shares": {"O252": 0.73}}, {"eV": 0.54, "spin": "both", "filling": 1.0, "share_on_the_near_atoms": 0.9, "largest_shares": {"O252": 0.64}}], "included_correction_for_periodic_images_eV": 0.12, "near_atoms_angstrom": {"Si1": [0.4, 0.18, 0.49], "O252": [-0.41, -0.16, -0.76], "N2": [0.39, 1.97, 0.82], "C20": [-0.44, -0.54, 2.1], "C8": [2.24, -0.54, 0.52], "Si11": [-1.18, 2.7, 0.62], "Si29": [-2.22, 0.09, 2.11], "O210": [-1.86, 2.5, -0.84], "Si19": [-0.41, -2.42, 2.11], "Si7": [2.14, -2.49, 0.54], "O245": [1.08, -1.69, -2.67], "O207": [-2.24, -2.47, -0.64], "O229": [0.57, 0.85, -3.27], "Si176": [3.34, 0.27, -0.79], "N16": [-3.31, -0.54, 0.88], "Si17": [1.33, 2.59, 2.14], "Si33": [0.43, 0.08, 3.66], "Si21": [3.08, 0.07, 2.14], "O197": [-2.84, -0.9, -2.86]}}], "charges_tried_and_not_held_with_the_passivant": {"r²SCAN": {"+2": "a hole lay in the stack's own filled states, wholly or in part"}}, "run_times": ["r²SCAN relaxation in our DFT code, 5 runs (250 to 251 atoms): 35 to 96 s each on 16 vCPUs (AMD EPYC).", "search of the defect's forms with the learned potential PET-MAD, 3 runs (250 to 251 atoms): 218 to 278 s each on 16 vCPUs (Intel Xeon).", "r²SCAN single point with a search for lower states in our DFT code, 4 runs (250 to 251 atoms): 76 to 328 s each on 16 vCPUs (AMD EPYC, Intel Xeon).", "r²SCAN rough single points on the proposed forms in our DFT code, 2 runs (250 to 251 atoms): 67 to 95 s each on 16 vCPUs (Intel Xeon, Intel Xeon Platinum 8488C).", "HSE06 relaxation in our DFT code (251 atoms): 246 s on 16 vCPUs (AMD EPYC).", "HSE06 single point with a search for lower states in our DFT code, 4 runs (250 to 251 atoms): 25 to 39 s each on one H200.", "HSE06 relaxation in our DFT code, 3 runs (250 atoms): 13 to 22 s each on one H200.", "HISS single point with a search for lower states in our DFT code, 4 runs (250 to 251 atoms): 39 to 83 s each on one H200.", "TASK single point with a search for lower states in our DFT code, 4 runs (250 to 251 atoms): 71 to 154 s each on 16 vCPUs (AMD EPYC).", "r²SCAN relaxation in our DFT code, 9 runs (251 atoms): 9 to 27 s each on one H100.", "relaxations with a learned potential, and not DFT, 6 runs (251 atoms): 4 to 7 s each on one shared H100.", "r²SCAN single point with a search for lower states in our DFT code, 4 runs (251 atoms): 10 to 17 s each on one H100.", "HSE06 relaxation in our DFT code, 3 runs (251 atoms): 13 to 26 s each on one H100.", "HSE06 single point with a search for lower states in our DFT code, 3 runs (251 atoms): 28 to 47 s each on one H100.", "HISS single point with a search for lower states in our DFT code, 3 runs (251 atoms): 49 to 72 s each on one H100.", "TASK single point with a search for lower states in our DFT code, 3 runs (251 atoms): 10 to 14 s each on one H100."]}